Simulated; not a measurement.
{"formula": "Li8N2Se", "space_group": "I4_1md", "property": "point defect", "of": {"defect": "C on N's site"}, "method": {"name": "r²SCAN supercell at one k-point, searched from several starting structures in PBEsol, relaxed in VASP, given its energies by single points in our DFT code, corrected for its size, and set against HSE06's band edges", "program": "VASP 6.6.1 for the supercells' structures, with our DFT code for their energies, our DFT code for the band edges and the permittivity, and pydefect 0.10.1 for the correction", "known_error": "Twenty-four acceptors' levels were 0.26 eV from measured ones on average, and mostly too deep; formation energies were 0.5 eV off for Schottky and Frenkel pairs, nearly all in halides, and a like calculation of neutral oxygen vacancies was 0.8 eV off. All those tests but the oxygen vacancies' had VASP's energies for the supercells, and not our DFT code's. The cells weren't relaxed again in our DFT code, which would usually change the energies only slightly. A capture's relaxation and emission peak are more sensitive to that."}, "notes": ["Charges from +3 to −1 were calculated, in a supercell of 88 atoms whose images lie 9.9 Å apart. There, at one mean-value k-point, away from Γ, VASP relaxed 19 defect structures with PBEsol, and then, with r²SCAN, the best at each charge that the defect held. A relaxation stops, often at its first step in the second functional, once it is predicted to gain under 4 meV more in the first or 8 meV in the second, and that gain is counted. One that runs out of steps may have up to 50 meV left. The size correction (after Kumagai and Oba) uses a static permittivity of 18.5 to 18.6 by axis.", "Aligned by the mean electrostatic potential, HSE06's valence-band top lies 0.59 eV below r²SCAN's, and its conduction-band bottom 0.12 eV below r²SCAN's, whose gap is 2.53 eV with the supercell's settings. Unless it is said below, a deep level stays put while those edges move, so its depth changes by that edge's shift.", "Each charge's spin was chosen at a k-point that splits degenerate levels, and in PBEsol unless another came close there, so a higher one may be the true one. Only the nearest neighbours are listed, so longer bonds may be left out. HSE06 often makes so wide a gap too narrow, by a few tenths of an eV or, in the widest, by over 2 eV, so levels may lie further from one edge or both than is given, and one just inside the true gap may be missed. The edges' error also passes into the formation energies of charged states, and of those with a shallow or localised carrier.", "The remaining notes are on the crystal's structure and ground state.", "The gap in r²SCAN is typically 20 to 30% too narrow, by our tests."], "values": {"host_band_gap_eV": 3.0, "stable_charges": [3, 2, 0, -1], "transition_levels": [{"charges": "+3/+2", "above_valence_band_eV": null, "below_conduction_band_eV": null}, {"charges": "+2/0", "above_valence_band_eV": 1.24, "below_conduction_band_eV": 1.76}, {"charges": "0/-1", "above_valence_band_eV": 2.1, "below_conduction_band_eV": 0.9}], "formation_energy_with_fermi_level_at_valence_band_top_eV": {"+3": null, "+2": -0.34, "+1": null, "0": 2.15, "-1": 4.25}, "formation_energy_with_fermi_level_in_mid_gap_eV": 2.15, "growth_for_these_energies": {"favours_the_defect": "most", "chemical_potentials_from_elements_at_0_K_eV": {"C": -0.24, "N": -1.8}, "in_equilibrium_with": ["elemental Li", "solid Li₂Se from the Materials Project", "solid Li₄C₃ from OQMD"]}, "unpaired_electrons": {"+3": null, "+2": 1, "0": 1, "-1": 0}, "capture_of_a_carrier": {"charge_before": -1, "captures": "hole", "zero_phonon_line_eV": 2.1, "relaxation_energy_eV": 0.62, "mean_phonon_energy_meV": 66, "huang_rhys_factor": null, "classical_barrier_to_nonradiative_capture_eV": null, "emission_peak_if_radiative_eV": 1.49, "emission_width_at_300_K_eV": 0.51}}, "structure": {"cell": {"a": 7.02, "c": 9.897}, "sites": [["Li", "4a", 0, 0, 0], ["Li", "4a", 0, 0, 0.4229], ["Li", "8b", 0, 0.1533, 0.1935], ["Li", "16c", 0.1881, 0.2353, 0.5584], ["N", "8b", 0, 0.2685, 0.3841], ["Se", "4a", 0, 0, 0.7349]], "relaxed_in": "r²SCAN", "starting_structure": "a calculated one from the Materials Project"}, "ground_state": {"method": "r²SCAN", "program": "our DFT code", "energy_above_hull_meV_per_atom": 0, "magnetic_order": "none"}, "notes_on_the_results": {"notes": ["The formation energies and levels are from single points in our DFT code with r²SCAN, at the same k-point, on the structures that VASP relaxed: the perfect cell's and the defect's at charges of +3, +2, +1, 0 and −1. The elements' energies are our DFT code's too, as the chemical potentials are. The structures, the spins, the orbitals that decide which states count and the relaxation that follows a capture are VASP's. So are r²SCAN's own gap and band edges above, and the energy by which the perfect crystal traps a carrier, which therefore compares only roughly with the energies here.", "The level (+2/0) takes more than one electron at once, but a charge between may be stable, so a negative U isn't shown.", "At a charge of −1, it has 9 Li at 1.98 to 2.16 Å, where N had 9 Li at 1.92 to 2.18 Å. At a charge of 0, with one unpaired electron and 57% of the atoms' spin on one C, it has 9 Li at 1.99 to 2.27 Å, where N had 9 Li at 1.92 to 2.18 Å. At a charge of +2, with one unpaired electron and 68% of the atoms' spin on one N and one C, it has 1 N at 1.26 Å and 5 Li at 1.95 to 2.25 Å, where N had 9 Li at 1.92 to 2.18 Å (of which 4 Li are now 2.26 to 3.04 Å away), and lies 0.4 Å off the site, and one N atom has moved 2.8 Å towards the defect's site. At a charge of +3, with two unpaired electrons and 46% of the atoms' spin on one C and one N, it has 1 N at 1.25 Å and 4 Li at 1.97 to 2.29 Å, where N had 9 Li at 1.92 to 2.18 Å (of which 5 Li are now 2.24 to 3.05 Å away), and lies 0.3 Å off the site, and one N atom has moved 2.8 Å towards the defect's site.", "At a charge of −1 the defect can capture a hole from the valence-band top, which frees 2.10 eV. The atoms then move, by 1.5 amu^½ Å in mass-weighted distance, and give 0.62 eV to phonons, so the emission peaks at 1.49 eV. Of that relaxation, 0.30 eV is the correction for the cell's size, mostly for the ions' polarisation beyond it. The motion and its forces are only those within the cell. By the forces that set off that motion, the phonons' mean energy is 66 meV. That makes the band 0.48 eV wide at half its height in the cold, and 0.51 eV at 300 K. The classical barrier to capture and the Huang–Rhys factor are too sensitive to the small forces that were left on the initial structure to be given. Any error in HSE06's gap passes into these energies. Stiff modes rule the phonons' mean energy, so a Huang–Rhys factor made from it would be a lower bound. The hole is taken from its band's edge, though by this method it first traps itself in this crystal, by 0.40 eV, which would lower the zero-phonon line by as much. In our tests in GaN, this method's emission peaks were 0.15 to 0.9 eV too low.", "N₂ is taken as no richer than at 1000 K and 1 bar, and all else is at 0 K. With the Fermi level near enough to the valence-band top its energy may be below zero, and if so it would form until it had pushed the Fermi level back.", "At one or more charges, the potentials at the distant atoms, on which the correction for the supercell's size is aligned, disagree among themselves. So that correction is unusually uncertain there, and the values that it's likeliest to spoil aren't given.", "With two or more holes, this defect may have a lower structure than the search found, since the atoms around it can then bond or move in more ways than were tried. So the values that this is likeliest to change aren't given, and the others are for the structures that were found."]}, "run_times": {"this_property": ["Our DFT code, r²SCAN single point (22 atoms, 75 k-points): 10 s on 4 vCPUs (Intel Xeon).", "Our DFT code, HSE06 single point with band energies (22 atoms, 75 k-points, bands at 4 k-points): 1.8 min on 16 vCPUs (Intel Xeon).", "Our DFT code, r²SCAN single point with band energies (22 atoms, 75 k-points, bands at 4 k-points): 12 s on 4 vCPUs (Intel Xeon).", "Our DFT code, r²SCAN DFPT Γ-point phonons, permittivity and Born charges with their ground state (22 atoms, 75 k-points, further k-points of its own for the field's response): 41 s on 16 vCPUs (AMD EPYC).", "pydefect, finite-size charge corrections, 22 runs: 2 to 3 s each on 4 vCPUs, summing to 59 s.", "Our DFT code, r²SCAN single point, 6 runs (88 atoms, 1 k-point): from 24 s to 76 s (spin-polarised, charged cell) on 4 vCPUs (Intel Xeon), summing to 4.7 min.", "Its runs, timed or not, include those on the perfect crystal, and any on an element, but not those behind its hull of competing phases."]}}